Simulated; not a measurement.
{"property": "core-level binding energies and their shifts (XPS)", "surface": "bare amorphous Al₂O₃", "species": "AcOH (acetic acid), after a reaction on the surface. It is split into C2H3O2 (bonded to the surface's Al) and H (bonded to the surface's O). Within the adsorbate 1 O–H bond opened.", "structure_from": "r²SCAN+rVV10 in our DFT code relaxed it, after a search with a learned potential. That search was for the whole adsorbate and met this product on the way, so other products may lie lower, and the barrier to it wasn't calculated. In that functional it lies at -2.47 eV from the clean slab and the free adsorbate.", "series": ["Core levels of the products of the adsorption of AcOH on bare Al₂O₃, changing its form and face", "Core levels of the products of the adsorption of AcOH on amorphous Al₂O₃, changing how the surface is ended"], "slab": "The slab was cut from a glass that the learned potential PET-MAD-S 1.6 quenched from the melt, and that r²SCAN+rVV10 relaxed to zero stress. Its lower part is held, and carries three split water molecules. That potential placed the water, and annealed the slab, and r²SCAN+rVV10 then chose among several forms. Here its cell has 36 Al, 59 O, 10 H and 2 C in all, on 1.11 nm², which makes 0.90 of the added species per nm². This is one patch of 1.1 nm² of one glass, whose sites differ from each other and from other patches'.", "definition": "A binding energy is the energy that takes one electron out of that atom's core shell, with the other electrons relaxed and the nuclei held, as in the main line of an X-ray photoelectron spectrum (XPS). It counts from the clean face's vacuum level, with the substrate's own lines held where they are on the clean face, as spectra are aligned in practice. A measured spectrum counts from the sample's Fermi level, and so lies several eV lower, so it's the distances between the lines here, the substrate's included, that compare with one. A shift is this line less the other, so that a positive one is a higher binding energy. Its initial-state part is the change in the depth of the shell's Kohn–Sham level without a hole, and its final-state part is the rest, which is negative where the hole is better screened. Satellites, multiplets and vibrations are left out.", "method": "Plane-wave PAW DFT in VASP 6.6.1, in r²SCAN, HSE06 and PBEsol, all on that one structure, with a cutoff of 450 eV, real-space projectors, Gaussian smearing of 0.05 eV, the Γ point, and the Coulomb kernel cut off across the vacuum. The PAW files are Al_GW, O, H and C. Each energy is the difference of two self-consistent total energies, with and without the hole (ΔSCF). The hole is spherical and has no spin, and the rest of the core is frozen. The runs have no spin. The electron leaves the slab. Our own classical correction turns the thin slab, with a hole in every cell, into a thick solid with one hole. It treats the hole as a charge in a layered dielectric (after Komsa and Pasquarello, Phys. Rev. Lett. 110, 095505, 2013), whose permittivity is the slab's own answer to a field in r²SCAN. With a hole the bands' fillings are held, with few or no empty bands, so VASP's warnings of too few bands and of their order are expected. The energy is minimised until a step gains under 3 meV, or for at most 16 steps (twice, if those still gain over 30), in PBEsol from the ground state's orbitals, and then in each other functional from the last one's. That aims at the state which grows out of the ground state, though where the hole pulls an empty level down, electrons can drift into it. Charges are Bader's, from critic2, and count the hole's own. They're only a rough guide to a shift, since a hole makes its atom's basin swell, and the border between two atoms of one element moves easily. So a species' gain of Bader electrons overstates what the hole draws from the slab, most of all where its atom is bonded to the surface. A bond here is a distance within about 0.4 Å of the sum of two covalent radii.", "scale": "The calculation gives only differences, so each functional is made to match one measured line of each element, which no shift depends on: O 1s at 539.9 eV in H2O gas (as given by Ozaki et al., 2016); C 1s at 290.84 eV in CH4 gas (as given by Wang and Chong, 2025); Al 2p3/2 at 72.7 eV from the Fermi level in aluminium (as given by Preobrajenski et al., 2021), with HSE06 made to match r²SCAN on AlCl3 gas instead. ", "known_errors": "Our lab check was on OH, water and small molecules on oxides, half of them on TiO₂. r²SCAN missed 14 measured shifts between two lines of one element in one sample by 0.30 eV on average, or 11% of their mean size (HSE06 by 0.31 eV and PBEsol by 0.29 eV), and by 1.1 at most, and had the right sign in 14 of the 14 of 0.2 eV or more. It missed 4 distances between lines of unlike elements by 0.34 eV on average, or 0.16% (HSE06 by 0.26 eV and PBEsol by 0.53 eV), and by 0.5 at most. That met our own marks. The scale of Al is set in a metallic crystal, and carries over to other materials less well. On such scales r²SCAN's binding energies of gases were off from measurements by -0.1 to +0.1 eV for Sn, -1.2 to -0.3 eV for Ti, -1.1 to -0.3 eV for Cr, +0.3 to +0.4 eV for Fe and +0.2 to +0.9 eV for Co (at most 0.3%), and no other element was tested. A distance between such a line and another element's has that error too, and shifts between like compounds should be surer. On the molecules by which we chose the PAW files, r²SCAN's shifts differed on average from those of all-electron PySCF, whose whole core relaxes, by 0.03 eV for O (2%; 8 molecules; 0.05 eV in the final-state part alone), 0.05 eV for C (1%; 10 molecules; 0.03 eV in the final-state part alone) and 0.15 eV for Al (6%; 6 molecules; 0.09 eV in the final-state part alone). In tests on a few insulators and semiconductors, a line moved by 0.03 eV on average and 0.16 at most with the holes twice as far apart, at the same coverage (21 holes, in PBEsol); by 0.03 eV on average and 0.10 at most with a thicker slab (9 holes, in PBEsol); by 0.01 eV on average and 0.08 at most with a finer k-mesh (15 holes, in PBEsol); by 0.03 eV on average and 0.13 at most with a cutoff of 600 eV and exact projectors (9 holes, in r²SCAN). Between our thin slabs of one compound, the distance of the substrate's own lines from each other varies by up to about 0.4 eV (0.7 in SrTiO₃). No shift of a surface species from a free molecule was checked against measurements, and such a one also has the error of the face's vacuum level. The lines are for this coverage, and include the field of the species in the other cells. In three PBEsol tests outside metals, a quarter of the coverage moved a line by 0.14 to 0.37 eV, or 14 to 27% of the species' change to the vacuum level. A line also depends on its structure: bonds 0.02 Å shorter moved one molecule's Hf 4f by 0.22 eV.", "substrate": {"about": "Its own lines are of a hole on one atom near the clean slab's middle, which is only 4 Å under its outermost atoms, moved by their initial-state shifts to the mean of that element's atoms there.", "binding_energy_eV": {"Al 2p3/2": {"r²SCAN": 80.01, "HSE06": 79.96, "PBEsol": 79.77}, "O 1s": {"r²SCAN": 536.87, "HSE06": 536.83, "PBEsol": 536.89}}, "standard_deviation_of_those_atoms'_levels_in_r²SCAN_eV": {"Al": 0.31, "O": 0.49}, "electronic_permittivity_in_the_slab's_middle_in_r²SCAN": 2.8, "change_of_the_vacuum_level_from_the_clean_face's_in_r²SCAN_eV": -0.42}, "lines": [{"line": "O 1s", "atom": "O1", "which_is": "O in C2H3O2, bonded to C, and to Al of the surface", "atoms_like_it_with_itself": 1, "bond_lengths_ang": {"C": [1.31], "surface Al": [1.78]}, "height_over_the_clean_face's_outermost_heavy_atom_ang": 1.5, "binding_energy_eV": {"r²SCAN": 538.05, "HSE06": 538.03, "PBEsol": 538.07}, "shifts": [{"from": "the substrate's own line", "eV": {"r²SCAN": 1.18, "HSE06": 1.21, "PBEsol": 1.18}, "initial-state_part_in_r²SCAN_eV": 0.55, "final-state_part_in_r²SCAN_eV": 0.63}, {"from": "free AcOH's O bonded to C", "eV": {"r²SCAN": -0.13, "HSE06": -0.16, "PBEsol": -0.19}, "initial-state_part_in_r²SCAN_eV": 0.94, "final-state_part_in_r²SCAN_eV": -1.07}], "in_r²SCAN": {"bader_charge_without_and_with_the_hole_e": [-1.38, -0.77], "species'_gain_of_bader_electrons_with_the_hole": 0.11, "correction_for_the_hole's_images_already_included_eV": 3.16}}, {"line": "C 1s", "atom": "C2", "which_is": "C in C2H3O2, bonded to 2 O and C", "atoms_like_it_with_itself": 1, "bond_lengths_ang": {"O": [1.23, 1.31], "C": [1.5]}, "height_over_the_clean_face's_outermost_heavy_atom_ang": 2.6, "rerun": "So r²SCAN and HSE06 were run again from r²SCAN's own ground state, which stops sooner, with less of that transfer, and those are the values here. Where a transfer is real, the first value may be the better one. PBEsol's correction for the images takes the new dipole too. At first r²SCAN gave 294.33 eV.", "doubt": "Its energy was slow to settle, probably as electrons drifted into a level that the hole pulls down. So every functional's value may include some or all of that transfer, and a measured line may be split, or lie higher. ", "binding_energy_eV": {"r²SCAN": 294.57, "HSE06": 294.82, "PBEsol": 294.39}, "shifts": [{"from": "free AcOH's C bonded to 2 O and C", "eV": {"r²SCAN": -0.69, "HSE06": -0.65, "PBEsol": -0.77}, "initial-state_part_in_r²SCAN_eV": 0.48, "final-state_part_in_r²SCAN_eV": -1.17}], "in_r²SCAN": {"bader_charge_without_and_with_the_hole_e": [1.61, 0.45], "species'_gain_of_bader_electrons_with_the_hole": 0.16, "correction_for_the_hole's_images_already_included_eV": 3.21}}, {"line": "O 1s", "atom": "O3", "which_is": "O in C2H3O2, bonded to C", "atoms_like_it_with_itself": 1, "bond_lengths_ang": {"C": [1.23]}, "hydrogen_bonds": ["accepted from O, 1.58 Å from the H"], "height_over_the_clean_face's_outermost_heavy_atom_ang": 2.5, "binding_energy_eV": {"r²SCAN": 537.59, "HSE06": 537.58, "PBEsol": 537.63}, "shifts": [{"from": "the substrate's own line", "eV": {"r²SCAN": 0.72, "HSE06": 0.75, "PBEsol": 0.75}, "initial-state_part_in_r²SCAN_eV": 0.13, "final-state_part_in_r²SCAN_eV": 0.59}, {"from": "free AcOH's O bonded to C", "eV": {"r²SCAN": -0.6, "HSE06": -0.62, "PBEsol": -0.63}, "initial-state_part_in_r²SCAN_eV": 0.52, "final-state_part_in_r²SCAN_eV": -1.12}], "in_r²SCAN": {"bader_charge_without_and_with_the_hole_e": [-1.22, -0.68], "species'_gain_of_bader_electrons_with_the_hole": 0.12, "correction_for_the_hole's_images_already_included_eV": 3.23}}, {"line": "C 1s", "atom": "C4", "which_is": "C in C2H3O2, bonded to 3 H and C", "atoms_like_it_with_itself": 1, "bond_lengths_ang": {"H": [1.09, 1.09, 1.09], "C": [1.5]}, "height_over_the_clean_face's_outermost_heavy_atom_ang": 3.8, "binding_energy_eV": {"r²SCAN": 291.04, "HSE06": 291.09, "PBEsol": 290.99}, "shifts": [{"from": "free AcOH's C bonded to 3 H and C", "eV": {"r²SCAN": -0.53, "HSE06": -0.52, "PBEsol": -0.57}, "initial-state_part_in_r²SCAN_eV": 0.19, "final-state_part_in_r²SCAN_eV": -0.72}], "in_r²SCAN": {"bader_charge_without_and_with_the_hole_e": [0.06, -1.12], "species'_gain_of_bader_electrons_with_the_hole": 0.08, "correction_for_the_hole's_images_already_included_eV": 3.38}}, {"line": "Al 2p3/2", "atom": "Al5", "which_is": "surface Al bonded to 3 O, and to O of the species", "atoms_like_it_with_itself": 1, "bond_lengths_ang": {"O": [1.7, 1.79, 1.8], "species O": [1.78]}, "height_over_the_clean_face's_outermost_heavy_atom_ang": -0.1, "binding_energy_eV": {"r²SCAN": 79.82, "HSE06": 79.79, "PBEsol": 79.64}, "shifts": [{"from": "the substrate's own line", "eV": {"r²SCAN": -0.2, "HSE06": -0.17, "PBEsol": -0.13}, "initial-state_part_in_r²SCAN_eV": -0.55, "final-state_part_in_r²SCAN_eV": 0.35}], "in_r²SCAN": {"bader_charge_without_and_with_the_hole_e": [2.48, 2.97], "correction_for_the_hole's_images_already_included_eV": 2.87}}, {"line": "O 1s", "atom": "O6", "which_is": "surface O bonded to H and 2 Al", "atoms_like_it_with_itself": 1, "bond_lengths_ang": {"H": [1.02], "Al": [1.8, 1.87]}, "hydrogen_bonds": ["donated to O, 1.58 Å from the H"], "height_over_the_clean_face's_outermost_heavy_atom_ang": 0.0, "binding_energy_eV": {"r²SCAN": 537.83, "HSE06": 537.82, "PBEsol": 537.81}, "shifts": [{"from": "the substrate's own line", "eV": {"r²SCAN": 0.96, "HSE06": 0.99, "PBEsol": 0.92}, "initial-state_part_in_r²SCAN_eV": 0.4, "final-state_part_in_r²SCAN_eV": 0.56}], "in_r²SCAN": {"bader_charge_without_and_with_the_hole_e": [-1.54, -0.9], "correction_for_the_hole's_images_already_included_eV": 2.9}}], "agreement_of_the_functionals": {"shifts_whose_sign_they_agree_on": 8, "shifts_whose_sign_they_disagree_on": 0, "their_mean_span": "0.06 eV, or 9% of the shifts' mean size"}, "clean_face's_top_atoms'_binding_energies_in_r²SCAN_eV": ["O bonded to 3 Al, 0.7 Å deep: 536.45", "O bonded to 3 Al, 1.3 Å deep: 537.56", "Al bonded to 4 O, 1.8 Å deep: 80.06", "O bonded to 2 Al, 1.2 Å deep: 535.84", "O bonded to 2 Al, 0.9 Å deep: 536.95", "Al bonded to 5 O, 0.9 Å deep: 79.80", "Al bonded to 5 O, 2.2 Å deep: 80.39", "Al bonded to 3 O, 0.5 Å deep: 79.98"], "structure": {"about": "In Å, with z along the outward normal. The atoms with lines are numbered, and the rest of the species and the slab's nearest atoms follow.", "cell_ang": [[10.363, 0.0, 0.0], [-0.074, 10.699, 0.0], [0.0, 0.0, 25.0]], "atoms": ["O1 0.00 0.00 0.00", "C2 -0.78 -0.18 1.03", "O3 -2.00 -0.01 1.00", "C4 -0.08 -0.61 2.28", "Al5 -0.49 0.43 -1.66", "O6 -2.28 0.36 -1.52", "H -0.79 -0.75 3.09", "H 0.66 0.15 2.55", "H 0.47 -1.53 2.09", "H -2.38 0.28 -0.51", "O 0.40 1.74 -2.27", "O 0.03 -0.86 -2.78", "Al -3.37 -0.74 -2.55", "O -2.36 -2.18 -2.20", "O -4.59 0.65 -2.76", "O -2.50 -0.57 -4.11", "Al 1.70 -1.03 -3.23", "Al -1.14 -1.78 -3.73", "Al 1.98 1.96 -2.90", "O -2.50 2.63 -3.84", "Al -4.14 1.92 -3.81", "O 2.83 0.30 -2.72", "O -0.58 0.91 -5.15"]}, "run_times": ["the ground state of a slab in VASP, in PBEsol and then r²SCAN and then HSE06, with its answer to a field (107 atoms): 908 s on 16 vCPUs (AMD EPYC).", "a core hole of a slab in VASP, in PBEsol and then r²SCAN and then HSE06, 6 runs (107 atoms): 389 to 660 s each on 16 vCPUs (AMD EPYC, Intel Xeon).", "a core hole of a slab in VASP, in r²SCAN and then HSE06 (107 atoms): 484 s on 16 vCPUs (Intel Xeon)."]}